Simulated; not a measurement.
{"step": "Al(CH3)2ClI* + Cu* → Al(CH3)ClI* + Cu(CH3)*", "face": "η₂-CuAl(001)", "about": "Part of a network of reactions for the thermal atomic layer deposition of CuAl on itself. The slab was cut from the crystal at rev-vdW-DF2's lattice (a = 12.064, b = 4.085, c = 6.914 Å), and is 11.3 Å thick, with its lowest 70% of atoms held and Al and Cu outermost. That cell is monoclinic, with β = 124.9°. In rev-vdW-DF2 it had the lowest surface energy of 43 endings of 6 low-index faces that aren't polar, each in its smallest cell, at chemical potentials midway between those of the film's equilibria with its two neighbouring solids. In rev-vdW-DF2's tests of this slab with Cl, CO and an adatom, a finer k-mesh than the energies' moved an energy of adsorption by up to 0.02 eV (1.6%), a wider cell (where the site was the same) by 0.01 eV (1.1%), and more held layers by 0.05 eV (3.6%), where the percentages are of those energies' mean size. The film is taken to be this form of the crystal, though it may grow in another, or be amorphous.", "method": "Plane-wave PAW DFT in our DFT code. rev-vdW-DF2 made the structures and vibrations, from starts that learned potentials proposed, and r²SCAN+rVV10, optB88-vdW and RPBE are single points on those structures. optB88-vdW is close kin to rev-vdW-DF2, so their agreement shows little, and RPBE has no dispersion, so it binds large fragments too weakly. A star marks what is adsorbed. Each fragment is alone in its cell on a clean face, where a film that grows is crowded and rough. Energies are electronic, with no zero-point energy unless they say so. The slab is Al60Cu55, with its lowest 80 atoms held, in a cell of 1.23 nm² by 30 Å, with a dipole correction. Its k-mesh is 2×2 shifted for structures and 3×3 shifted for energies, which are extrapolated from a Gaussian smearing of 0.2 eV. Each energy had a search for lower electronic states. rev-vdW-DF2's also tested for a magnet, and the other methods have spin only where it found one. Wavenumbers are with the slab held still, so by the reduced mass the stretch of a bond to one of its atoms is too low, by up to about half where that atom is much the lighter. Reactants and products are each at their lowest found, and apart, from runs that aren't among those timed here. Atoms count as bonded within 1.22 times the sum of their covalent radii plus 0.1 Å, and hollows of different stacking aren't told apart.", "search": "The learned potential PET-MAD began 18 scans and 40 guesses with the bonds half made, and refined the lowest, which it also tried at 24 other places. Another learned potential climbed from 32 copies of the lowest tops. DFT tried 3 of the lowest paths, and a lower one may exist. Moves between sites and conformers are taken to be faster than the step. One calculator jumped between all these structures, which is the likely cause of any warning on its trajectory's energy.", "known_errors": ["Against 15 barriers of small molecules on Ru, Rh, Ir and NiAl, derived from measurements (three are those of functionals that match molecular beams, one of them RPBE), the mean absolute error was 0.41 eV (46% of the mean size) in rev-vdW-DF2, 0.50 (55%) in r²SCAN+rVV10, 0.35 (39%) in optB88-vdW and 0.16 (18%) in RPBE. On average rev-vdW-DF2 put the 7 from the gas 0.56 eV (77%) too low, the 5 splittings on the surface 0.29 eV (31%) too low and the 3 recombinations 0.28 eV (22%) too high. In rev-vdW-DF2, 29 differences between them of over 0.2 eV (0.87 on average) were 58% off, and 86% had the right sign. So rev-vdW-DF2 missed our pass mark (0.2 eV and 25%, with differences under 50% off and 85% right in sign). RPBE met it. Trends between faces are barely tested. No measured case had a halogen, a precursor or a large ligand, or was on Mo or a silicide.", "In all 26 whole reactions that were checked against tabulated enthalpies (of metal halides, carbonyls and RuO₄), all four methods put the way from the gaseous precursor to the film too far uphill, by a mean 1.6 to 1.9 eV a molecule (47% to 57% of the mean size). Their spread doesn't show this error, and how it's shared among the steps is unknown.", "A random 162 steps were searched again on PET-MAD alone, about three times as hard and from another seed. In rev-vdW-DF2 its top was over 0.1 eV lower (about 14% of a typical barrier) in 24, and that much higher in 11. Only 10 of the lower ones were converged saddles that lead to the products, and those were at most 0.5 eV lower.", "As a test of the program alone, VASP made r²SCAN+rVV10 single points on the same structures for 1099 steps of smaller fragments without spin. Its barriers differed from our DFT code's by a mean 0.004 eV (0.6% of their mean size), and by at most 0.03."], "outcome": "The top is a saddle that was converged on DFT's forces, with a negative curvature along its mode. DFT relaxations from its two sides gave the structures before and after it. Those could stop at 0.05 eV/Å, so either may be a shelf and no true minimum.", "top_above_the_reactants_eV": {"r²SCAN+rVV10": 0.96, "optB88-vdW": 1.28, "RPBE": 1.24}, "reaction_energy_eV": {"rev-vdW-DF2": -0.64, "r²SCAN+rVV10": -0.9, "optB88-vdW": -0.51, "RPBE": -0.53, "range": "0.39 eV, 60% of their mean size (0.39 eV without RPBE)", "signs": "agree"}, "rates": {"about": "By transition-state theory, at kT/h over the highest in free energy of the top and the two sides, with no tunnelling, diffusion or count of equivalent paths. Where two fragments meet, a constant is per site, and is to be multiplied by both coverages. The adsorbate's atoms vibrate harmonically on a rigid slab, with imaginary modes and those under 50 cm⁻¹ raised to that, which understates the entropy of what is loosely bound.", "°C": [200, 300, 400], "forward": {"rev-vdW-DF2_zero_point_change_to_the_top_eV": -0.03, "rev-vdW-DF2_prefactor_over_the_top_at_300_°C_per_s": "1.3e+12", "log10_rate_constant_per_s": {"rev-vdW-DF2": [0.3, 2.4, 3.8], "r²SCAN+rVV10": [2.2, 4.0, 5.2], "optB88-vdW": [-1.2, 1.1, 2.8], "RPBE": [-0.8, 1.5, 3.1], "range": [3.4, 2.9, 2.4], "range_without_RPBE": [3.4, 2.9, 2.4]}}, "backward": {"rev-vdW-DF2_zero_point_change_to_the_top_eV": -0.01, "rev-vdW-DF2_prefactor_over_the_top_at_300_°C_per_s": "4.9e+12", "log10_rate_constant_per_s": {"rev-vdW-DF2": [-6.1, -2.8, -0.5], "r²SCAN+rVV10": [-7.0, -3.5, -1.1], "optB88-vdW": [-6.3, -3.0, -0.6], "RPBE": [-6.0, -2.8, -0.5], "range": [1.0, 0.7, 0.6], "range_without_RPBE": [0.9, 0.7, 0.6]}}}, "in_rev-vdW-DF2": {"apart": {"Al(CH3)2ClI*": "Cl to 1 Al; I to 1 Al", "Cu*": "Cu to 3 Al and 2 Cu", "Al(CH3)ClI*": "Al to 2 Al and 1 Cu; Cl to 1 Al; I to 1 Al", "Cu(CH3)*": "Cu to 3 Al and 2 Cu; C to 1 Al"}, "along_the_path": {"before": {"eV_against_the_top_on_the_structures_mesh": -1.05, "parting_Al1–C2_Å": 1.97, "forming_C2–Cu12_Å": 2.92, "bonded": "Cl to 1 Al; I to 1 Al; Cu to 3 Al and 2 Cu"}, "top": {"eV_against_the_top_on_the_structures_mesh": 0.0, "parting_Al1–C2_Å": 2.4, "forming_C2–Cu12_Å": 2.0, "bonded": "Cl to 1 Al; I to 1 Al; Cu to 3 Al and 2 Cu"}, "after": {"eV_against_the_top_on_the_structures_mesh": -1.77, "parting_Al1–C2_Å": 4.15, "forming_C2–Cu12_Å": 2.06, "bonded": "Al to 1 Al and 1 Cu; C to 1 Al; Cl to 1 Al; I to 1 Al; Cu to 3 Al and 2 Cu"}}, "at_the_top": {"bonds_to_the_slab_Å": {"Cl10–Al(s)": [2.37], "I11–Al(s)": [2.79], "Cu12–Cu(s)": [2.44, 2.62], "Cu12–Al(s)": [2.47, 2.61, 2.61]}, "own_bonds_Å": {"Al1–C2": 2.4, "Al1–C6": 1.96, "Al1–Cl10": 2.32, "Al1–I11": 2.7, "C2–Cu12": 2.0}, "bader_charge_e": -1.08, "bader_charges_e": {"Al1": 2.05, "C2": -0.4, "C6": -0.69, "Cl10": -0.89, "I11": -0.74, "Cu12": -0.29}, "work_function_eV": {"clean": 4.09, "with_it": 4.13}, "d_band_centre_of_the_bonded_atoms_when_clean_eV": -3.68, "largest_move_of_a_slab_atom_Å": 0.19, "wavenumbers_cm-1": "201i 26 32 54 60 74 84 110 122 132 137 143 169 175 214 220 289 311 442 549 615 667 676 822 853 1180 1313 1375 1400 1402 2813 2930 2934 3008 3013 3026", "structure_Å": "Al1 0.00 0.00 3.09; C2 -1.11 -2.12 2.92; H3 -0.01 -2.08 2.79; H4 -1.37 -2.52 3.91; H5 -1.69 -1.20 2.72; C6 -0.17 0.20 5.03; H7 -1.23 0.25 5.33; H8 0.30 -0.64 5.56; H9 0.32 1.13 5.37; Cl10 -0.88 2.04 2.43; I11 2.69 0.07 2.81; Cu12 -1.42 -2.89 1.10; Al(s) -1.22 1.41 0.17; Al(s) 2.28 -0.65 0.15; Cu(s) -1.35 -2.80 -1.34; Al(s) 0.85 -3.07 -0.18; Al(s) -2.65 -0.99 -0.20; Cu(s) -0.20 -0.83 0.04; Al(s) -2.57 -4.87 0.17"}}, "run_times": ["a search for a fragment's poses with the learned potential PET-MAD (126 atoms): 1,134 s on 16 vCPUs (Intel Xeon).", "a search for a step's saddles with the learned potential PET-MAD (127 atoms): 2,396 s on 16 vCPUs (AMD EPYC).", "rev-vdW-DF2 search for a saddle and its ends in our DFT code, with the learned potential PET-MAD choosing the steps, 2 runs (127 atoms): 797 to 2,532 s each on 16 vCPUs (AMD EPYC, Intel Xeon).", "rev-vdW-DF2 relaxation of a slab in our DFT code (115 atoms): 109 s on 16 vCPUs (Intel Xeon).", "rev-vdW-DF2 single point on a slab in our DFT code, with a search for lower electronic states, 3 runs (115 to 127 atoms): 36 to 756 s each on 16 vCPUs (AMD EPYC, Intel Xeon).", "r²SCAN+rVV10 single point on a slab in our DFT code, with a search for lower electronic states, 2 runs (115 to 127 atoms): 228 to 510 s each on 16 vCPUs (AMD EPYC, Intel Xeon).", "optB88-vdW single point on a slab in our DFT code, with a search for lower electronic states, 2 runs (115 to 127 atoms): 133 to 135 s each on 16 vCPUs (Intel Xeon).", "RPBE single point on a slab in our DFT code, with a search for lower electronic states, 2 runs (115 to 127 atoms): 85 to 132 s each on 16 vCPUs (AMD EPYC, Intel Xeon).", "searches for saddles and their ends with a learned potential, and not DFT (127 atoms): 34 s on one shared H100.", "rev-vdW-DF2 force constants of an adsorbate by finite differences in our DFT code, 2 runs (127 atoms): 843 to 1,589 s each on 16 vCPUs (AMD EPYC, Intel Xeon)."]}